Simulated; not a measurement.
{"formula": "MgFeGe2", "space_group": "Cmcm", "property": "magnetocrystalline anisotropy and orbital moments", "method": {"name": "r²SCAN with spin–orbit coupling, in the projected form, by second variation, summed by tetrahedra", "program": "dft", "known_error": "On 20 ferromagnetic metals in our tests, given their measured structures and orders, it had the measured easy direction for 16 and the anisotropy constant within a factor of two for 10, but another order can reverse its sign. r²SCAN has no unique form for spins that can tilt. On 60 random magnets with small cells, in the DFT code but with smearing, older PAW data and coarser k-meshes, the spin–orbit part in its multicollinear form, which we trust less, differed from the projected form's by a median of 21%, and had the other sign for 6. In the projected form, second variation came within 10% of self-consistent runs for 56 of the 58 of those that had both."}, "notes": ["The anisotropy is for 0 K, and includes the dipolar energy. We haven't tested the orbital moments against measurements.", "The remaining notes are on the crystal's structure and ground state.", "r²SCAN puts the magnetic metals Cr, Fe and Co too low in energy beside many of their compounds, so one that has been made can seem unstable, most of all where that element is among its competing phases.", "r²SCAN can give a metal moments that are too large, or that the real one lacks, and can choose the wrong order."], "caution": "Some of these results are doubtful; see the notes after them.", "values": {"anisotropy_constant_MJ_per_m3": 0.06, "anisotropy_energy_meV_per_magnetic_atom": 0.023, "easy_axis": "a", "hard_axis": "c", "direction_is_clear_of_the_k_point_error": false, "orbital_moments_μB": {"spins along a": {"Fe": 0.048}, "spins along b": {"Fe": 0.04}}}, "structure": {"cell": {"a": 3.44, "b": 9.592, "c": 7.56}, "sites": [["Mg", "4c", 0, 0.0563, 0.25], ["Fe", "4c", 0, 0.7789, 0.25], ["Ge", "8f", 0, 0.3534, 0.0399]], "relaxed_in": "r²SCAN", "starting_structure": "a calculated one from the Alexandria database"}, "ground_state": {"method": "r²SCAN", "program": "dft", "energy_above_hull_meV_per_atom": 155, "magnetic_order": "antiferromagnetic"}, "notes_on_the_results": {"notes": ["In the calculated order, spins are parallel out to 4.19 Å, and opposed in all of the Fe–Fe pairs at 5.10 Å and in all at 5.68 Å. The real crystal's pattern can be another.", "Spin–orbit coupling is added to the collinear state by second variation. In r²SCAN the spin moments within atomic spheres are Fe ±1.59 μB.", "The easiest direction comes out as a. Spins along b cost 0.0233 meV per magnetic atom more, and along c, the hardest, 0.1347. The barrier between the first two is K = 0.060 MJ/m³, to within about 0.059 from the k-points and how they are summed. K is too near its error, so which direction is easier isn't settled.", "In meV per magnetic atom, the energy along b less that along a is made of +0.0013 from spin–orbit coupling in second variation with smearing, +0.0050 from removing the smearing and +0.0171 from the dipolar fields between the atoms (without a sample's shape). Half the change in each element's spin–orbit energy is Mg −0.0005, Fe −0.0217, Ge +0.0249. That splits what two elements cause together equally between them, and would add up to the first part if second order were exact. The shares leave out what removing the smearing adds, so they are at best a rough guide to which element causes the anisotropy.", "Orbital moments are means over a site's atoms, projected on orthogonalised (Löwdin) atomic orbitals, in second variation, and positive where parallel to the atom's spin.", "The elements' parts nearly cancel, so second variation may be far off a self-consistent result.", "The dipolar part is summed over the spin density of the run without spin–orbit coupling. It leaves out each atom's field on itself, taking an atom to be all the points that lie nearest to it. With touching spheres as the atoms, it would be +0.0177 meV per magnetic atom, in place of +0.0171.", "In its projected form, r²SCAN sees the spin density only along the direction that is being tested, so a tilt of the spins away from that direction has no exchange field.", "The finest k-mesh has 1,296 points. The directions' energies are summed on it by tetrahedra, which have no smearing but converge more slowly with the k-mesh. The density, the spin and orbital moments and the elements' shares have a Gaussian smearing of 0.1 eV. The PAW data and the cutoff, of 561 eV, are the defaults of the DFT code."]}, "run_times": {"this_property": ["r²SCAN single point (16 atoms, 162 k-points, spin-polarised): 12 s on 8 vCPUs (AMD EPYC).", "NumPy and SciPy, dipolar sum over the spin density: 3 s on 8 vCPUs (AMD EPYC).", "r²SCAN single point with force-theorem magnetic anisotropy, continued from the converged state (16 atoms, 162 k-points, 1,296-point k-mesh for the non-self-consistent bands, spin-polarised): 2.6 min on 8 vCPUs (AMD EPYC).", "Together these used 23 vCPU-minutes."]}}